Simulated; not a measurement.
{"formula": "Pt4Cu3Al2", "space_group": "P-3m1", "property": "electric field gradients and quadrupole couplings", "method": {"name": "r²SCAN", "program": "dft", "known_error": "These runs use's own PAW data, which differ from the ground state's."}, "notes": ["The gradients are for atoms at rest. Vzz is the tensor's principal value of largest size. A coupling is the size of eQVzz/h, for the isotope's tabulated quadrupole moment Q (Stone, IAEA, INDC(NDS)-0833, 2021). A site's number counts its element's sites in the structure's order.", "Spin–orbit coupling is left out, which can move the gradients at and beside Pt. In our tests it moved some heavy elements' by next to nothing, and Bi's in Bi₂Se₃ by over half."], "caution": "Some of these results are doubtful; see the notes after them.", "structure": {"cell": {"a": 4.206, "c": 7.961}, "sites": [["Pt", "2c", 0, 0, 0.3245], ["Pt", "2d", "1/3", "2/3", 0.112], ["Cu", "1a", 0, 0, 0], ["Cu", "2d", "1/3", "2/3", 0.4641], ["Al", "2d", "1/3", "2/3", 0.7805]], "relaxed_in": "r²SCAN", "starting_structure": "a calculated one from the Alexandria database"}, "values": {"sites": {"Pt1": {"Vzz_1e21_V_per_m2": -12.4, "asymmetry": 0.0, "Vzz_axis": "along c (along its bonds to Cu and Pt)"}, "Pt2": {"Vzz_1e21_V_per_m2": 3.22, "asymmetry": 0.0, "Vzz_axis": "along c (along its bonds to Al and Cu)"}, "Cu1": {"Vzz_1e21_V_per_m2": 0.3, "asymmetry": 0.01, "isotope": "63Cu", "quadrupole_coupling_size_MHz": 1.61, "highest_NQR_line_MHz": 0.804}, "Cu2": {"Vzz_1e21_V_per_m2": 2.48, "asymmetry": 0.0, "isotope": "63Cu", "quadrupole_coupling_size_MHz": 13.2, "highest_NQR_line_MHz": 6.59}, "Al": {"Vzz_1e21_V_per_m2": 1.21, "asymmetry": 0.01, "isotope": "27Al", "quadrupole_coupling_size_MHz": 4.28, "highest_NQR_line_MHz": 1.28}}}, "ground_state": {"method": "r²SCAN", "program": "dft", "energy_above_hull_meV_per_atom": 54, "magnetic_order": "none"}, "notes_on_the_results": {"notes": ["By Löwdin's projections in the DFT code, Pt1's d orbitals hold 9.15 electrons, and dxy + dx²−y² − (dxz + dyz)/2 − dz² is −0.02, with z along the axis of Vzz; Pt2's d orbitals hold 9.14 electrons, and dxy + dx²−y² − (dxz + dyz)/2 − dz² is −0.01, with z along the axis of Vzz. These counts move charge from anions to cations, so they compare only between sites with like neighbours, and to about 0.03 electron. A positive imbalance makes Vzz more positive, but uneven p orbitals, which aren't counted, often outweigh it.", "The gradient at Pt1 and Pt2 is what is left of large parts that cancel.", "At Cu1, Cu2 and Al, a coarser mesh of k-points may change the gradient by up to a quarter, or by 0.04 × 10²¹ V/m² where it is small.", "We haven't compared a gradient at Pt1 and Pt2 with measurement, so the known error doesn't cover it.", "The remaining notes are on the crystal's structure and ground state.", "The crystal's relaxation began in space group C2/m with 9 atoms in the primitive cell, and ended within 0.03 Å of the higher symmetry of space group P-3m1."]}, "run_times": {"this_property": ["r²SCAN single point with electric field gradients (9 atoms, 3,456 k-points): 40 s on 16 vCPUs (Intel Xeon).", "r²SCAN single point with electric field gradients on a coarser k-mesh as a check (9 atoms, 1,575 k-points): 3.5 min on 4 vCPUs (Intel Xeon).", "r²SCAN single point (9 atoms, 784 k-points): 18 s on 16 vCPUs (AMD EPYC).", "Together these used 30 vCPU-minutes."]}}